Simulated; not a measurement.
{"material": "amorphous Ta₆₃Ti₃₇ oxide", "nominal_atomic_percent": {"O": 69.83, "Ta": 19.0, "Ti": 11.16}, "how_its_cells_were_made": "The learned potential PET-MAD-S 1.6 cooled 6 melts of about 98 atoms (starting temperature 3900 to 4400 K) at 86 to 96 K/ps, with its pressure corrected to DFT's, to 45% of their starting temperature, and then to 300 K in a few ps. VASP, in r²SCAN+rVV10 without spin, then relaxed each glass's atoms and volume at 0 K. Springs kept the hot anions from pairing. So fast a quench leaves more disorder than a real glass has, and the composition may really crystallise or unmix.", "cell": "Number 6 of 6. One cell's values scatter about the glass's.", "atoms_in_the_cell": {"O": 67, "Ta": 18, "Ti": 11}, "structure": {"method": "A learned potential's quench, last relaxed in r²SCAN+rVV10 by our DFT code.", "cubic_cell_side_angstrom": 10.833, "positions_angstrom": {"O": [[6.1, 10.01, 9.86], [0.94, 10.26, 9.47], [3.59, 10.73, 8.82], [1.17, 7.44, 6.09], [10.81, 9.23, 4.51], [4.4, 9.69, 2.28], [4.21, 7.01, 1.5], [7.09, 2.24, 4.74], [4.39, 2.64, 9.51], [4.96, 1.52, 3.04], [8.97, 2.39, 6.61], [2.99, 2.01, 7.48], [7.04, 3.37, 1.12], [9.84, 8.79, 0.12], [6.99, 5.31, 10.35], [1.03, 5.3, 9.88], [8.96, 4.3, 5.05], [8.88, 7.22, 5.18], [6.0, 6.57, 6.71], [4.42, 1.09, 5.46], [4.96, 3.51, 6.22], [7.45, 7.99, 8.66], [5.49, 4.53, 8.65], [9.75, 0.85, 0.09], [5.49, 6.77, 3.74], [3.44, 6.49, 5.45], [4.56, 0.7, 0.53], [4.05, 9.05, 10.8], [5.06, 8.97, 7.49], [5.71, 0.52, 7.71], [1.87, 10.3, 1.32], [10.16, 3.59, 8.77], [4.96, 7.01, 9.31], [8.09, 5.27, 7.82], [0.41, 5.55, 3.96], [6.94, 8.32, 1.19], [8.44, 5.06, 2.57], [0.34, 1.31, 7.53], [2.13, 3.95, 4.92], [0.55, 4.09, 1.41], [10.13, 9.63, 6.88], [0.09, 5.13, 6.68], [2.69, 4.93, 7.47], [2.44, 8.05, 8.43], [1.52, 7.73, 0.4], [9.31, 3.32, 0.23], [4.7, 4.41, 0.86], [9.42, 7.39, 2.56], [2.44, 2.36, 2.25], [6.76, 1.9, 10.1], [5.25, 4.08, 3.65], [2.14, 10.27, 6.87], [10.3, 10.14, 2.15], [1.46, 2.24, 9.95], [2.06, 8.32, 3.11], [8.12, 9.47, 3.56], [10.7, 7.61, 8.5], [2.38, 0.19, 3.75], [8.62, 1.87, 2.62], [7.45, 9.47, 6.25], [8.39, 0.13, 8.41], [9.3, 0.49, 5.16], [10.8, 2.71, 3.89], [9.48, 6.08, 0.04], [2.76, 5.14, 2.77], [4.33, 9.24, 5.22], [7.37, 10.78, 1.21]], "Ta": [[8.98, 2.26, 4.45], [9.41, 4.17, 7.2], [4.01, 3.61, 7.73], [1.77, 5.51, 5.88], [9.05, 9.13, 5.16], [4.54, 5.36, 2.51], [6.55, 6.31, 8.55], [1.38, 3.7, 3.04], [6.97, 9.78, 8.07], [4.97, 7.45, 5.38], [1.82, 0.92, 8.63], [3.51, 0.74, 2.27], [2.98, 8.36, 1.46], [8.68, 8.9, 1.81], [9.43, 5.88, 3.94], [0.14, 6.96, 10.18], [8.14, 1.7, 0.79], [4.05, 10.58, 6.61]], "Ti": [[5.16, 0.92, 9.6], [5.76, 9.7, 0.9], [1.09, 9.85, 3.24], [0.09, 10.32, 0.32], [5.81, 3.72, 10.45], [0.33, 3.68, 10.38], [1.01, 8.64, 7.32], [5.37, 2.51, 4.62], [4.01, 8.54, 9.04], [8.34, 4.8, 0.76], [9.6, 0.6, 7.1]]}}, "density": {"method": "The volume that VASP's r²SCAN+rVV10 gave after the learned potential's quench.", "known_error": "It was 4% from the measured density (root mean square) in 45 oxide glasses and dense films.", "g_per_cm3": 6.34}, "thermal_conductivity": {"method": "Calculated by the harmonic theory of Allen and Feldman, in r²SCAN+rVV10 without spin, by our plane-wave PAW DFT code. That relaxed the cell's atoms again at its volume, to 0.003 eV/Å, and found its force constants by perturbation theory, at 500 eV and Γ. They were interpolated to 4×4×4 wavevectors, with the long-ranged forces of the Born charges. A mode's diffusivity sums its couplings to the others by the heat flux, and we gave that sum's delta function a Gaussian's standard deviation of 1.2 meV, which is four spacings of the lower half of the modes. The modes have Bose–Einstein statistics, and the structure is frozen at every temperature. Anharmonicity, the long free paths of sound waves, any electrons' heat and a film's interfaces are left out.", "known_error": "It usually reads low, and it failed its check on films. For about 55 bulk oxide glasses at room temperature, it gave a median 0.8 of the measured value, and 0.65 to 1.1 for eight in ten. About a quarter of those were measured as diffusivities, which we multiplied by our own heat capacities. For 19 oxide and nitride films the median was 0.8 too, but that range was 0.5 to 1.6, and it predicted the changes between one laboratory's films no better than assuming none. In–Zn and In–Ga–Zn oxides read 0.45 to 0.75, and no oxide of Hf or Zr could be checked. Other temperatures are nearly unchecked, and the cold values can be much lower still, as Si₃N₄'s was at 100 K.", "at_300_k_w_per_m_k": 0.738, "along_x_y_and_z_at_300_k_w_per_m_k": [0.738, 0.731, 0.747], "by_temperature_w_per_m_k": {"100 K": 0.375, "150 K": 0.512, "200 K": 0.611, "250 K": 0.684, "300 K": 0.738, "400 K": 0.81, "500 K": 0.852, "600 K": 0.878}}, "dielectric_response": {"method": "Perturbation theory in r²SCAN+rVV10 by our DFT code, on a shifted 2×2×2 mesh, with the ions' part from the harmonic modes at Γ. One soft mode can dominate that part in a cell.", "known_error": "These weren't themselves checked against measurements. In 356 oxide cells both constants were a median 2% above those of a method in VASP, whose static constant erred by about 25% against measured oxides. That one was 1.6 to 1.8 times too high for five of nine films with much La or Zr, and only 0.4 to 0.6 of the four highest measured constants, those of Nb₂O₅, SrTa₂O₆, LaLuO₃ and a bismuth borate.", "electronic_dielectric_constant": 4.64, "static_dielectric_constant": 21.9, "mean_born_charges_e": {"O": -2.59, "Ta": 6.49, "Ti": 5.16}}, "run_times": ["r²SCAN+rVV10 relaxation, perturbation theory with a field and Allen–Feldman sums in our DFT code (96 atoms): 514 s on 16 vCPUs (AMD EPYC)."]}